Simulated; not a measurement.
{"series": "Decomposition of AlBr2(L) in the gas", "what_changes": "the ligand L", "about": "These values are gathered from the members' own records, and the series may have further members that aren't given here. A pair of members is compared in the methods that have both. The methods disagree on it if two put it in opposite orders, each by more than any stated margin, and it's otherwise too close to tell if one is within that margin. Signs are counted likewise. A percentage is null where the mean size is within the margin. Agreement between methods doesn't show that they're right.", "quantities": [{"quantity": "log10 of the forward rate per second of the first step of decomposition, or of a ceiling on it, at 300 °C", "methods_and_checks": ["Single points in Gaussian bases in the DFT code, on PBE0-D3(BJ) structures, for the single steps that a search with the learned potential OrbMol-v2 found likeliest. Saddles have transition-state theory's rates, and bonds that break without one a ceiling, from rejoining at every collision. The rates are for 10 Pa of the vapour in 100 Pa of N2, and are forward ones alone, so less is lost where the products rejoin. Surfaces, chains and routes of several steps aren't counted, and can be far faster. Against 5 measured rates of silanes' and aluminium alkyls' eliminations at high pressure, the rates were off by a mean factor of 18.1 in ωB97M-V, 19.8 in PBE0-D3(BJ) and 86.0 in r²SCAN-D4. As free-energy barriers, in ωB97M-V, 8 differences between them of over 0.2 eV (0.68 on average) were 29% off, and 100% had the right sign. So ωB97M-V missed our pass mark (tenfold, with differences under 50% off and 85% right in sign). No transition metal's rate was checked, nor the slowing at low pressure."], "members": [{"member": "Al(C2H5)Br2", "note": "In ωB97M-V at 300 °C the fastest is Al(C2H5)Br2 → AlHBr2 + C2H4, which has the rate of its saddle. It's for single molecules, with no oligomer counted.", "ωB97M-V": -1.6, "PBE0-D3(BJ)": -1.0, "r²SCAN-D4": -0.2, "ωB97M(2)": -2.1, "CCSD(T)": -1.8}, {"member": "Al(CH3)Br2", "note": "In ωB97M-V at 300 °C the fastest is Al(CH3)Br2 → AlBr2 + CH3, which has only a ceiling. It's for single molecules, with no oligomer counted. Its own record has doubts.", "ωB97M-V": -14.4, "PBE0-D3(BJ)": -12.6, "r²SCAN-D4": -11.5, "ωB97M(2)": -14.1, "CCSD(T)": -13.7}, {"member": "Al(CH3CH(CH2)CH3)Br2", "note": "In ωB97M-V at 300 °C the fastest is Al(CH3CH(CH2)CH3)Br2 → AlHBr2 + CH3C(CH2)CH3, which has the rate of its saddle. It's for single molecules, with no oligomer counted.", "ωB97M-V": 1.5, "PBE0-D3(BJ)": 2.2, "r²SCAN-D4": 3.1, "ωB97M(2)": 1.2, "CCSD(T)": 1.1}, {"member": "Al(N(CH3)2)Br2", "note": "In ωB97M-V at 300 °C the fastest is Al(N(CH3)2)Br2 → AlHBr2 + CH3NCH2, which has the rate of its saddle. It's for single molecules, with no oligomer counted.", "ωB97M-V": -1.8, "PBE0-D3(BJ)": -1.2, "r²SCAN-D4": -0.4, "ωB97M(2)": -2.1, "CCSD(T)": -2.0}, {"member": "AlBr2Cl", "note": "In ωB97M-V at 300 °C the fastest is AlBr2Cl → AlBrCl + Br, which has only a ceiling. It's for single molecules, with no oligomer counted.", "ωB97M-V": -23.3, "PBE0-D3(BJ)": -22.6, "r²SCAN-D4": -22.9, "ωB97M(2)": -23.6, "CCSD(T)": -23.7}, {"member": "AlBr2I", "note": "In ωB97M-V at 300 °C the fastest is AlBr2I → AlBr2 + I, which has only a ceiling. It's for single molecules, with no oligomer counted.", "ωB97M-V": -15.9, "PBE0-D3(BJ)": -15.7, "r²SCAN-D4": -15.5, "ωB97M(2)": -16.6, "CCSD(T)": -16.6}, {"member": "AlHBr2", "note": "In ωB97M-V at 300 °C the fastest is AlHBr2 → AlBr + HBr, which has the rate of its saddle. It's for single molecules, with no oligomer counted.", "ωB97M-V": -12.6, "PBE0-D3(BJ)": -10.9, "r²SCAN-D4": -10.9, "ωB97M(2)": -13.1, "CCSD(T)": -12.6}], "agreement": {"margin": 0.5, "all methods": {"on_each_member's_sign": {"agree": 5, "disagree": 0, "too_close_to_tell": 2}, "on_each_pair's_order": {"agree": 20, "disagree": 0, "too_close_to_tell": 1}}, "PBE0-D3(BJ) against ωB97M-V": {"on_each_member's_sign": {"agree": 7, "disagree": 0}, "on_each_pair's_order": {"agree": 20, "disagree": 0, "too_close_to_tell": 1}, "mean_difference": 0.9, "mean_absolute_difference_as_percent_of_the_mean_size": 8.9, "mean_absolute_difference_in_changes_between_members_as_percent_of_their_mean_size": 6.1}, "r²SCAN-D4 against ωB97M-V": {"on_each_member's_sign": {"agree": 5, "disagree": 0, "too_close_to_tell": 2}, "on_each_pair's_order": {"agree": 20, "disagree": 0, "too_close_to_tell": 1}, "mean_difference": 1.4, "mean_absolute_difference_as_percent_of_the_mean_size": 13.8, "mean_absolute_difference_in_changes_between_members_as_percent_of_their_mean_size": 8.9}, "ωB97M(2) against ωB97M-V": {"on_each_member's_sign": {"agree": 7, "disagree": 0}, "on_each_pair's_order": {"agree": 20, "disagree": 0, "too_close_to_tell": 1}, "mean_difference": -0.329, "mean_absolute_difference_as_percent_of_the_mean_size": 4.1, "mean_absolute_difference_in_changes_between_members_as_percent_of_their_mean_size": 3.1}, "CCSD(T) against ωB97M-V": {"on_each_member's_sign": {"agree": 7, "disagree": 0}, "on_each_pair's_order": {"agree": 20, "disagree": 0, "too_close_to_tell": 1}, "mean_difference": -0.171, "mean_absolute_difference_as_percent_of_the_mean_size": 3.7, "mean_absolute_difference_in_changes_between_members_as_percent_of_their_mean_size": 4.5}}}]}